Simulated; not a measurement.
{"formula": "AgRh(SO4)2", "space_group": "C2/m", "property": "Seebeck coefficient against doping and temperature", "of": {"carriers": "electrons"}, "method": {"name": "Boltzmann equation at a constant relaxation time, on HSE06's bands with spin–orbit coupling, as our own script fitted them to its levels and r²SCAN's", "program": "The DFT code and BoltzTraP2 26.3.1", "known_error": "In our only tests with gaps over 1 eV in r²SCAN, on three oxides and TiCoSb, whose gaps reach 2.2 eV, it fell short of all 14 measured coefficients, typically by a third."}, "notes": ["BoltzTraP2 interpolated the bands from 543 k-points that symmetry leaves distinct, and misses further points near the edges by about 1 meV.", "Each mass is that of one parabolic band with as many electrons and the same conductivity or Seebeck coefficient.", "While one sign of carrier conducts, the coefficient depends on how the relaxation time changes with energy, and not on its length. The second set of values has scattering in proportion to the density of states, which in doped crystals missed measurements by more, nearly always falling short, and sometimes had the wrong sign.", "Doping only moves the Fermi level in the static crystal's bands, which is crude at 10²¹ per cm³. Phonon drag and polarons are left out, and whether the crystal can be so doped or so heated isn't calculated.", "The remaining notes are on the crystal's structure and ground state.", "r²SCAN puts Cu's and Ag's filled d levels too high, so such a compound's gap is typically 0.8 to 1.5 eV too narrow, and can close."], "caution": "Some of these results are doubtful; see the notes after them.", "values": {"net_doping_per_cm3": [1e+18, 1e+19, 1e+20, 1e+21], "seebeck_coefficient_microvolt_per_K": {"300 K": [-720, -521, -324, -132], "600 K": [-776, -578, -379, -180], "900 K": [-800, -602, -403, -202]}, "seebeck_coefficient_with_scattering_by_density_of_states_microvolt_per_K": {"300 K": [-697, -499, -306, -140], "600 K": [-770, -572, -374, -176], "900 K": [-794, -596, -397, -196]}, "seebeck_coefficient_by_axis_microvolt_per_K": {"best conducting": {"300 K": [-726, -528, -330, -136], "600 K": [-778, -580, -381, -180], "900 K": [-799, -601, -402, -200]}, "second": {"300 K": [-658, -460, -262, -62], "600 K": [-741, -543, -346, -169], "900 K": [-817, -618, -422, -240]}, "third": {"300 K": [-653, -455, -257, -70], "600 K": [-747, -549, -352, -172], "900 K": [-800, -601, -404, -214]}}, "conductivity_over_relaxation_time_1e18_per_ohm_m_s": {"300 K": [0.014, 0.14, 1.4, 14], "600 K": [0.013, 0.13, 1.3, 13], "900 K": [0.012, 0.12, 1.2, 12]}, "conductivity_over_relaxation_time_by_axis_1e18_per_ohm_m_s": {"best conducting": {"300 K": [0.039, 0.39, 3.9, 38], "600 K": [0.037, 0.37, 3.7, 36], "900 K": [0.034, 0.34, 3.4, 33]}, "second": {"300 K": [0.0034, 0.034, 0.32, 2.0], "600 K": [0.002, 0.02, 0.19, 1.6], "900 K": [0.0017, 0.017, 0.17, 1.6]}, "third": {"300 K": [0.00061, 0.0061, 0.058, 0.33], "600 K": [0.00037, 0.0037, 0.036, 0.3], "900 K": [0.00032, 0.0032, 0.031, 0.29]}}, "fermi_level_above_the_conduction_band_bottom_eV": {"300 K": [-0.15, -0.1, -0.03, 0.05], "600 K": [-0.36, -0.24, -0.12, 0.02], "900 K": [-0.58, -0.4, -0.22, -0.02]}, "conductivity_mass_in_electron_masses": {"300 K": [2.0, 2.0, 2.0, 2.1], "600 K": [2.1, 2.1, 2.1, 2.2], "900 K": [2.4, 2.4, 2.4, 2.4]}, "seebeck_mass_in_electron_masses": {"300 K": [5.8, 5.8, 5.7, 5.1], "600 K": [4.5, 4.5, 4.4, 4.0], "900 K": [3.6, 3.6, 3.6, 3.3]}, "highest_power_factor_over_relaxation_time_1e10_W_per_m_K2_s": {"300 K": 25, "600 K": 41, "900 K": 47}, "doping_at_that_power_factor_per_cm3": {"300 K": 6e+20, "600 K": 1e+21, "900 K": 1e+21}, "seebeck_coefficient_at_that_power_factor_microvolt_per_K": {"300 K": -170, "600 K": -180, "900 K": -202}, "gap_of_these_bands_eV": 3.07}, "structure": {"cell": {"a": 7.941, "b": 5.17, "c": 7.276, "beta": 93.01}, "sites": [["Ag", "2a", 0, 0, 0], ["Rh", "2c", 0, 0, 0.5], ["S", "4i", 0.3664, 0, 0.7134], ["O", "4i", 0.2534, 0, 0.5452], ["O", "4i", 0.2878, 0, 0.8874], ["O", "8j", 0.0211, 0.2646, 0.2943]], "relaxed_in": "r²SCAN", "starting_structure": "a calculated one from the Materials Project"}, "ground_state": {"method": "r²SCAN", "program": "dft", "energy_above_hull_meV_per_atom": 0, "magnetic_order": "none"}, "notes_on_the_results": {"notes": ["The bands are r²SCAN's, corrected by a fit to HSE06's own levels at 46 k-points. Near the edges the fit misses a point that is left out of it by about 8 meV, on average.", "The bands have a gap of 3.07 eV, against a gap of 1.59 eV in r²SCAN with spin–orbit coupling.", "Within 0.3 eV of their bottom, the conduction bands have minima at the zone-boundary point k = (0.5, 0.5, −0.5) (2 valleys) and at the zone-boundary point k = (0, 0, 0.5) (one valley, 0.14 eV higher). Here k is in the reciprocal axes of the conventional cell. Valleys with a barrier of under 15 meV between them count as one.", "The values without an axis are for grains of all orientations side by side. In so low a symmetry the axes are the conductivity's principal ones, which are found anew at each doping and temperature. It can conduct under 5% as well along the second and along the third as it does at best, so the coefficient there is of little use.", "The highest power factor is sought among the dopings of 10¹⁷ to 10²¹ per cm³ that give the coefficient the carriers' own sign, and leave the Fermi level within 0.5 eV of the gap. At 600 and 900 K it is still rising at one of those limits."]}, "run_times": {"this_property": ["r²SCAN+SOC single point with band energies, 8 runs (12 atoms, 64 k-points): from 8 s (bands at 12 k-points) to 29 s (bands at 148 k-points) on 16 vCPUs (AMD EPYC), summing to 2.4 min.", "Gaussian-process model of a hybrid's correction to the bands, 3 runs: 1 to 3 s each on 4 vCPUs (Intel Xeon), summing to 6 s.", "HSE06+SOC single point with band energies, 2 runs (12 atoms, 30 k-points, light settings): 44 s (bands at 15 k-points) and 72 s (bands at 19 k-points) on 16 vCPUs (AMD EPYC).", "BoltzTraP2, band interpolation and Boltzmann transport (12 atoms, 8 bands, 543 irreducible k-points): 7 s on 4 vCPUs (Intel Xeon).", "BoltzTraP2, band interpolation and search for valleys (12 atoms, 8 bands, 543 irreducible k-points): 4 s on 4 vCPUs (Intel Xeon).", "Together these used 70 vCPU-minutes."]}}